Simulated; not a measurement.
{"formula": "BaSrAgSn", "space_group": "F-43m", "property": "Mössbauer parameters", "of": {"nucleus": "119Sn"}, "method": {"name": "r²SCAN", "program": "dft", "known_error": "In our tests its isomer shifts missed 27 measured ones by 0.12 mm/s on average, and its splittings were typically a quarter off, and too large for tin(II)."}, "notes": ["The parameters are for atoms at rest. Velocities are for the γ ray of 23.87 keV.", "The isomer shift is against CaSnO₃ or SnO₂, from the density at the nucleus by a straight line that is fitted to the measured shifts of 27 sites. How well it ranks similar crystals hasn't been tested.", "The values leave out spin–orbit coupling."], "values": {"sites": {"Sn": {"isomer_shift_mm_per_s": 2.09, "quadrupole_splitting_mm_per_s": 0}}}, "structure": {"cell": {"a": 8.162}, "sites": [["Ba", "4a", 0, 0, 0], ["Sr", "4b", 0.5, 0.5, 0.5], ["Ag", "4c", 0.25, 0.25, 0.25], ["Sn", "4d", 0.75, 0.75, 0.75]], "relaxed_in": "r²SCAN", "starting_structure": "a calculated one from the Alexandria database"}, "ground_state": {"method": "r²SCAN", "program": "dft", "energy_above_hull_meV_per_atom": 108, "magnetic_order": "none"}, "notes_on_the_results": {"notes": ["By Löwdin's projections, Sn's valence shell holds 1.40 s and 3.14 p electrons. These counts move charge from anions to cations, so they compare only between sites with like neighbours, and to about 0.03 electron. In a few test crystals an s electron was worth about +3.6 mm/s of shift, and a p electron −0.4."]}, "run_times": {"this_property": ["r²SCAN single point with electric field gradients, 2 runs (4 atoms): 11 s (14×14×14 k-mesh) and 21 s (20×20×20 k-mesh) on 4 vCPUs (AMD EPYC).", "r²SCAN single point (4 atoms, 12×12×12 k-mesh): 18 s on 4 vCPUs (AMD EPYC).", "Together these used 3.3 vCPU-minutes."]}}